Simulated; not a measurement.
{"material": "NbZn₃ on InAlAs₂(110)", "family": "metallic compounds on III–V and II–VI semiconductors", "design": {"semiconductor": "InAlAs2", "face": "(110)", "contact": "NbZn3"}, "name": "NbZn₃ on InAlAs₂(110)", "semiconductor": "InAlAs2", "semiconductor_face": "(110)", "contact": "NbZn3", "contact_structure": "relaxed from COD 2310977", "contact_space_group": "Pm-3m", "spin": "none, so any magnetic order is left out", "terminating_element": null, "segregated_element": null, "method": "Periodic cells of alternating semiconductor and contact, each with two interfaces and its own orientation of the contact, which takes the strain. The learned potential PET-MAD chose each cell's endings and arrangement. Our DFT code then relaxed all but the semiconductor's middle in r²SCAN (PAW, 480 eV). A barrier joins r²SCAN's Fermi level to the bulk's HSE06 band edges through the electrostatic potential in that middle, with spin–orbit coupling in the valence edge. It and the interface energy are means of the cell's two interfaces. The interface energy is against the bulk semiconductor and the strained contact, whose strain energy is the learned potential's, at the chemical potentials given, which are in the middle of any range that is left free, and against the pure element for any added atoms. That with no reservoir has each cell at the potentials that favour it least, of those that the two crystals allow with the difference between the two mixed elements held as given. A relaxation has settled once its forces are under 0.12 eV/Å and the next step promises under 0.03 eV, or once they are under 0.35 eV/Å and two steps have gained under 0.03 eV.", "check_against_measurements": {"summary": "This method failed its comparison with measurements on such contacts. Against 47 published barriers of cleanly laid contacts on III–V crystals, nearly all pure metals and two on an antimony-covered face, it was 0.30 eV off (root mean square), and 0.19 eV too low on average. The difference between two contacts on one crystal was 0.22 eV off, which is worse than the 0.17 eV of predicting none, though the difference between two semiconductors under one metal did beat that. These compounds, the ordered alloys and interface energies are unchecked. So these values are this method's, and aren't known to be a real contact's.", "properties": {}}, "notes": ["arsenic's chemical potential is against its layers as r²SCAN relaxed them, which lie much further apart than in grey arsenic", "every interface is clean and at 0 K; the search lets the outer 3 to 4 Å of each crystal mix, which for a reactive metal can take up most or all of the contact, as that may be only 11 Å thick", "the search is short and can miss the lowest arrangement, and the barriers have no image lowering or band bending", "the k-mesh is shifted to leave out the zone's centre, so states at a band's very edge aren't sampled; a negative barrier means that the Fermi level lies in the band, and its size is rough", "VASP supplied the band edges' small steps from the k-mesh to the true extrema, and the spin–orbit shift", "the two mixed elements' chemical potentials differ as the energies of formation of InAs and AlAs do, or as nearly as the contact allows", "InAlAs₂ is an ordered crystal, which stands for the alloy with equal parts"], "caution": "Some of these results are doubtful; see the notes after them.", "electron_barrier_eV": 0.66, "hole_barrier_eV": 0.7, "hse06_band_gap_eV": 1.36, "interface_energy_J_per_m2": 0.87, "interface_energy_with_no_reservoir_J_per_m2": 1.05, "values_are": "means over the cells", "cells_without_a_result": 0, "barrier_standard_error_eV": 0.07, "barrier_standard_error_is": "from the 0.14 eV by which such a contact's cells usually scatter", "chemical_potentials_against_the_elements_eV": {"In": -0.37, "Al": -0.85, "As": -0.37, "Nb": -0.41, "Zn": -0.14}, "cells": [{"contact_face": "(100)", "contact_strains_percent": [6.5, 0.8], "area_angstrom2": 98.1, "formula": "Al24As54In27Nb18Zn66", "electron_barrier_eV": 0.72, "hole_barrier_eV": 0.64, "interface_energy_J_per_m2": 0.95, "rough_electron_barriers_at_the_semiconductors_upper_and_lower_faces_from_the_field_in_its_middle_eV": [0.66, 0.78], "k_mesh": [4, 2, 1], "largest_force_eV_per_angstrom": 0.113, "relaxation_settled": true, "thickest_mixed_layer_angstrom": 2.5, "contact_atoms": 84, "contact_atoms_over_3.6_angstrom_from_the_semiconductors": 50, "structure_from_the_learned_potential": {"lattice_angstrom": [[8.311, 0.0, 0.0], [0.0, 11.803, 0.0], [2.114, -3.99, 40.88]], "species": ["Nb", "Nb", "Nb", "Nb", "Zn", "Zn", "Zn", "Zn", "Zn", "Nb", "Zn", "Nb", "Zn", "Zn", "Zn", "Zn", "Zn", "As", "Zn", "Zn", "Zn", "Zn", "Zn", "In", "As", "As", "As", "In", "In", "As", "Zn", "Zn", "As", "Al", "As", "Al", "Al", "As", "Al", "As", "As", "As", "As", "As", "In", "In", "In", "In", "Al", "Al", "Al", "Al", "As", "As", "As", "As", "As", "As", "As", "As", "In", "In", "In", "In", "Al", "As", "Al", "As", "Al", "As", "Al", "As", "As", "As", "As", "As", "In", "In", "In", "In", "Al", "As", "Al", "As", "Al", "As", "Al", "As", "As", "As", "As", "As", "In", "In", "In", "In", "Al", "As", "Al", "As", "Al", "As", "Al", "As", "As", "As", "As", "As", "In", "In", "In", "In", "Al", "Al", "Al", "As", "Al", "As", "As", "As", "As", "In", "In", "As", "As", "As", "In", "In", "Zn", "Zn", "Zn", "Zn", "Zn", "Zn", "Zn", "Zn", "Zn", "Zn", "Zn", "Zn", "As", "Nb", "Zn", "Zn", "Zn", "Zn", "Nb", "Nb", "Zn", "Nb", "Nb", "Nb", "Zn", "Zn", "Zn", "Zn", "Zn", "Zn", "Zn", "Zn", "Zn", "Zn", "Zn", "Zn", "Zn", "Zn", "Zn", "Zn", "Zn", "Zn", "Zn", "Nb", "Nb", "Nb", "Nb", "Nb", "Nb", "Zn", "Zn", "Zn", "Zn", "Zn", "Zn", "Zn", "Zn", "Zn", "Zn", "Zn", "Zn"], "cartesian_positions_angstrom": [[7.045, 9.669, -17.679], [7.002, 5.76, -17.67], [2.833, 5.742, -17.66], [2.873, 9.685, -17.648], [0.816, 11.636, -17.595], [0.752, 7.676, -17.61], [0.806, 3.824, -17.559], [4.899, 7.672, -17.602], [5.014, 11.56, -17.566], [7.015, 1.814, -17.527], [4.957, 3.884, -17.555], [3.016, 1.843, -17.433], [0.831, 1.882, -15.795], [6.919, 7.631, -15.82], [0.775, 9.554, -15.808], [2.738, 7.627, -15.81], [4.979, 9.545, -15.813], [5.174, 1.85, -15.701], [7.129, 3.945, -15.694], [4.949, 5.778, -15.657], [0.775, 5.779, -15.641], [7.29, 11.573, -15.639], [2.886, 3.977, -15.614], [2.94, 11.616, -15.385], [0.099, 4.383, -13.532], [4.278, 4.544, -13.482], [8.215, 10.591, -13.472], [6.241, 8.801, -13.477], [1.974, 8.718, -13.452], [4.027, 10.408, -13.274], [6.163, 3.022, -13.297], [2.185, 3.171, -13.178], [6.306, 1.405, -11.526], [8.227, 5.782, -11.448], [2.175, 1.431, -11.521], [4.088, 5.875, -11.413], [0.091, 11.906, -11.407], [6.185, 7.198, -11.425], [4.232, 11.886, -11.336], [1.97, 7.16, -11.384], [0.024, 10.492, -9.367], [4.174, 10.459, -9.324], [4.148, 4.546, -9.333], [8.289, 4.522, -9.332], [6.216, 2.928, -9.379], [6.262, 8.868, -9.363], [2.077, 8.862, -9.35], [2.073, 2.944, -9.365], [8.312, 5.898, -7.273], [4.162, 5.905, -7.269], [8.311, 11.807, -7.264], [4.156, 11.804, -7.253], [6.243, 7.256, -7.284], [2.081, 7.248, -7.276], [6.23, 1.346, -7.281], [2.078, 1.347, -7.281], [8.311, 10.455, -5.194], [8.311, 4.554, -5.194], [4.156, 10.455, -5.194], [4.156, 4.554, -5.194], [6.233, 8.852, -5.194], [6.233, 2.951, -5.194], [2.078, 8.852, -5.194], [2.078, 2.951, -5.194], [8.311, 0.0, -3.117], [6.233, 7.249, -3.117], [8.311, 5.901, -3.117], [6.233, 1.348, -3.117], [4.156, 0.0, -3.117], [2.078, 7.249, -3.117], [4.156, 5.901, -3.117], [2.078, 1.348, -3.117], [8.311, 10.455, -1.039], [8.311, 4.554, -1.039], [4.156, 10.455, -1.039], [4.156, 4.554, -1.039], [6.233, 8.852, -1.039], [6.233, 2.951, -1.039], [2.078, 8.852, -1.039], [2.078, 2.951, -1.039], [8.311, 0.0, 1.039], [6.233, 7.249, 1.039], [8.311, 5.901, 1.039], [6.233, 1.348, 1.039], [4.156, 0.0, 1.039], [2.078, 7.249, 1.039], [4.156, 5.901, 1.039], [2.078, 1.348, 1.039], [8.311, 10.455, 3.117], [8.311, 4.554, 3.117], [4.156, 10.455, 3.117], [4.156, 4.554, 3.117], [6.233, 8.852, 3.117], [6.233, 2.951, 3.117], [2.078, 8.852, 3.117], [2.078, 2.951, 3.117], [8.311, 0.0, 5.194], [6.233, 7.249, 5.194], [8.311, 5.901, 5.194], [6.233, 1.348, 5.194], [4.156, 0.0, 5.194], [2.078, 7.249, 5.194], [4.156, 5.901, 5.194], [2.078, 1.348, 5.194], [4.145, 4.537, 7.22], [0.026, 10.43, 7.258], [4.135, 10.452, 7.28], [0.001, 4.574, 7.305], [6.237, 8.877, 7.258], [6.237, 2.955, 7.278], [2.087, 8.822, 7.292], [2.051, 2.938, 7.296], [4.247, 5.918, 9.241], [8.241, 11.736, 9.343], [4.036, 11.796, 9.361], [6.178, 1.236, 9.276], [0.07, 5.903, 9.404], [6.31, 7.279, 9.356], [1.964, 1.35, 9.407], [2.154, 7.251, 9.426], [4.346, 4.279, 11.03], [6.454, 2.679, 11.405], [6.093, 8.836, 11.455], [4.098, 10.59, 11.505], [8.272, 10.545, 11.516], [8.246, 4.635, 11.54], [2.128, 2.933, 11.51], [1.992, 8.818, 11.538], [4.877, 5.827, 12.746], [4.801, 11.631, 13.723], [0.679, 11.643, 13.734], [7.257, 5.696, 13.812], [5.014, 3.478, 13.836], [0.824, 3.633, 13.881], [7.061, 1.747, 13.888], [5.227, 7.934, 13.9], [2.865, 1.783, 13.91], [0.973, 7.786, 13.934], [7.17, 9.656, 13.936], [2.986, 9.562, 13.995], [2.725, 5.767, 14.068], [4.975, 5.694, 15.642], [2.871, 11.592, 15.656], [7.043, 11.607, 15.692], [7.064, 3.718, 15.717], [7.135, 7.662, 15.738], [0.794, 1.705, 15.77], [4.947, 1.69, 15.774], [2.918, 3.641, 15.8], [0.874, 5.698, 15.829], [5.034, 9.691, 15.831], [0.84, 9.691, 15.839], [2.961, 7.746, 15.872], [7.036, 5.693, 17.624], [7.052, 1.754, 17.636], [7.085, 9.629, 17.673], [2.949, 5.684, 17.676], [2.895, 1.708, 17.661], [2.924, 9.681, 17.684], [5.008, 7.639, 17.621], [4.987, 3.741, 17.609], [4.993, 11.599, 17.691], [0.85, 7.688, 17.664], [0.838, 3.694, 17.648], [0.834, 11.601, 17.685], [7.08, 7.669, 19.53], [7.061, 3.73, 19.484], [7.063, 11.585, 19.54], [2.925, 7.674, 19.541], [2.912, 3.723, 19.499], [2.92, 11.586, 19.571], [5.005, 5.715, 19.53], [4.984, 1.76, 19.518], [4.997, 9.608, 19.527], [0.828, 5.705, 19.505], [0.82, 1.744, 19.526], [0.853, 9.632, 19.548], [7.071, 5.679, 21.369], [7.048, 1.774, 21.364], [7.078, 9.63, 21.423], [2.922, 5.701, 21.37], [2.901, 1.753, 21.372], [2.959, 9.636, 21.464], [5.024, 7.71, 21.454], [4.983, 3.731, 21.368], [5.008, 11.55, 21.42], [0.836, 7.679, 21.406], [0.832, 3.727, 21.347], [0.818, 11.572, 21.415]]}, "structure_relaxed_in_r2scan": {"lattice_angstrom": [[8.311, 0.0, 0.0], [0.0, 11.803, 0.0], [2.112, -3.981, 40.948]], "species": ["Nb", "Nb", "Nb", "Nb", "Zn", "Zn", "Zn", "Zn", "Zn", "Nb", "Zn", "Nb", "Zn", "Zn", "Zn", "Zn", "Zn", "As", "Zn", "Zn", "Zn", "Zn", "Zn", "In", "As", "As", "As", "In", "In", "As", "Zn", "Zn", "As", "Al", "As", "Al", "Al", "As", "Al", "As", "As", "As", "As", "As", "In", "In", "In", "In", "Al", "Al", "Al", "Al", "As", "As", "As", "As", "As", "As", "As", "As", "In", "In", "In", "In", "Al", "As", "Al", "As", "Al", "As", "Al", "As", "As", "As", "As", "As", "In", "In", "In", "In", "Al", "As", "Al", "As", "Al", "As", "Al", "As", "As", "As", "As", "As", "In", "In", "In", "In", "Al", "As", "Al", "As", "Al", "As", "Al", "As", "As", "As", "As", "As", "In", "In", "In", "In", "Al", "Al", "Al", "As", "Al", "As", "As", "As", "As", "In", "In", "As", "As", "As", "In", "In", "Zn", "Zn", "Zn", "Zn", "Zn", "Zn", "Zn", "Zn", "Zn", "Zn", "Zn", "Zn", "As", "Nb", "Zn", "Zn", "Zn", "Zn", "Nb", "Nb", "Zn", "Nb", "Nb", "Nb", "Zn", "Zn", "Zn", "Zn", "Zn", "Zn", "Zn", "Zn", "Zn", "Zn", "Zn", "Zn", "Zn", "Zn", "Zn", "Zn", "Zn", "Zn", "Zn", "Nb", "Nb", "Nb", "Nb", "Nb", "Nb", "Zn", "Zn", "Zn", "Zn", "Zn", "Zn", "Zn", "Zn", "Zn", "Zn", "Zn", "Zn"], "cartesian_positions_angstrom": [[7.029, 9.671, -17.682], [6.992, 5.748, -17.672], [2.825, 5.745, -17.666], [2.87, 9.687, -17.656], [0.812, 11.64, -17.641], [0.735, 7.681, -17.62], [0.807, 3.812, -17.579], [4.883, 7.678, -17.62], [5.013, 11.573, -17.623], [7.002, 1.816, -17.524], [4.961, 3.866, -17.608], [3.049, 1.839, -17.451], [0.818, 1.882, -15.791], [6.89, 7.616, -15.826], [0.749, 9.575, -15.81], [2.706, 7.621, -15.812], [4.963, 9.574, -15.798], [5.204, 1.84, -15.648], [7.113, 3.947, -15.682], [4.944, 5.756, -15.651], [0.779, 5.763, -15.63], [7.284, 11.616, -15.643], [2.884, 3.96, -15.638], [2.942, 11.634, -15.398], [0.094, 4.38, -13.515], [4.265, 4.54, -13.479], [8.212, 10.6, -13.475], [6.268, 8.795, -13.478], [1.976, 8.722, -13.458], [4.039, 10.412, -13.296], [6.162, 3.062, -13.245], [2.18, 3.158, -13.179], [6.318, 1.404, -11.514], [8.236, 5.786, -11.448], [2.188, 1.42, -11.52], [4.084, 5.875, -11.424], [0.102, 11.91, -11.397], [6.187, 7.195, -11.414], [4.25, 11.885, -11.338], [1.974, 7.174, -11.373], [0.021, 10.484, -9.362], [4.175, 10.447, -9.328], [4.155, 4.548, -9.336], [8.298, 4.521, -9.329], [6.225, 2.927, -9.379], [6.264, 8.863, -9.365], [2.075, 8.864, -9.35], [2.084, 2.942, -9.374], [8.314, 5.899, -7.276], [4.163, 5.905, -7.274], [8.312, 11.808, -7.268], [4.158, 11.802, -7.261], [6.244, 7.26, -7.28], [2.082, 7.254, -7.274], [6.23, 1.35, -7.276], [2.08, 1.352, -7.279], [8.311, 10.455, -5.194], [8.311, 4.554, -5.194], [4.156, 10.455, -5.194], [4.156, 4.554, -5.194], [6.233, 8.852, -5.194], [6.233, 2.951, -5.194], [2.078, 8.852, -5.194], [2.078, 2.951, -5.194], [8.311, 0.0, -3.117], [6.233, 7.249, -3.117], [8.311, 5.901, -3.117], [6.233, 1.348, -3.117], [4.156, 0.0, -3.117], [2.078, 7.249, -3.117], [4.156, 5.901, -3.117], [2.078, 1.348, -3.117], [8.311, 10.455, -1.039], [8.311, 4.554, -1.039], [4.156, 10.455, -1.039], [4.156, 4.554, -1.039], [6.233, 8.852, -1.039], [6.233, 2.951, -1.039], [2.078, 8.852, -1.039], [2.078, 2.951, -1.039], [8.311, 0.0, 1.039], [6.233, 7.249, 1.039], [8.311, 5.901, 1.039], [6.233, 1.348, 1.039], [4.156, 0.0, 1.039], [2.078, 7.249, 1.039], [4.156, 5.901, 1.039], [2.078, 1.348, 1.039], [8.311, 10.455, 3.117], [8.311, 4.554, 3.117], [4.156, 10.455, 3.117], [4.156, 4.554, 3.117], [6.233, 8.852, 3.117], [6.233, 2.951, 3.117], [2.078, 8.852, 3.117], [2.078, 2.951, 3.117], [8.311, 0.0, 5.194], [6.233, 7.249, 5.194], [8.311, 5.901, 5.194], [6.233, 1.348, 5.194], [4.156, 0.0, 5.194], [2.078, 7.249, 5.194], [4.156, 5.901, 5.194], [2.078, 1.348, 5.194], [4.137, 4.518, 7.211], [0.034, 10.424, 7.257], [4.13, 10.451, 7.279], [-0.001, 4.556, 7.288], [6.24, 8.881, 7.255], [6.232, 2.949, 7.282], [2.093, 8.808, 7.3], [2.046, 2.923, 7.303], [4.257, 5.896, 9.229], [8.231, 11.717, 9.354], [4.021, 11.79, 9.37], [6.17, 1.22, 9.264], [0.068, 5.891, 9.372], [6.311, 7.266, 9.322], [1.953, 1.352, 9.426], [2.162, 7.227, 9.422], [4.407, 4.268, 11.046], [6.508, 2.646, 11.398], [6.068, 8.735, 11.481], [4.117, 10.562, 11.499], [8.24, 10.506, 11.517], [8.236, 4.643, 11.53], [2.157, 2.994, 11.496], [1.991, 8.816, 11.52], [4.9, 5.856, 12.758], [4.796, 11.621, 13.71], [0.665, 11.611, 13.736], [7.247, 5.694, 13.826], [5.009, 3.538, 13.828], [0.843, 3.669, 13.851], [7.068, 1.76, 13.9], [5.246, 7.936, 13.92], [2.888, 1.839, 13.935], [0.986, 7.78, 13.918], [7.172, 9.622, 13.95], [3.006, 9.563, 13.978], [2.651, 5.769, 13.916], [4.945, 5.719, 15.649], [2.861, 11.604, 15.666], [7.045, 11.596, 15.697], [7.07, 3.745, 15.713], [7.131, 7.657, 15.781], [0.786, 1.733, 15.726], [4.956, 1.701, 15.726], [2.924, 3.686, 15.83], [0.926, 5.727, 15.788], [5.019, 9.692, 15.836], [0.867, 9.669, 15.829], [2.982, 7.731, 15.88], [7.046, 5.698, 17.62], [7.048, 1.756, 17.63], [7.093, 9.654, 17.676], [2.946, 5.703, 17.697], [2.896, 1.717, 17.642], [2.935, 9.687, 17.69], [5.014, 7.654, 17.663], [5.008, 3.738, 17.608], [5.003, 11.624, 17.685], [0.84, 7.683, 17.696], [0.806, 3.714, 17.643], [0.834, 11.619, 17.66], [7.084, 7.671, 19.553], [7.058, 3.727, 19.512], [7.068, 11.607, 19.561], [2.932, 7.68, 19.575], [2.908, 3.724, 19.513], [2.92, 11.602, 19.578], [5.006, 5.704, 19.55], [4.979, 1.772, 19.542], [5.008, 9.632, 19.548], [0.824, 5.695, 19.546], [0.826, 1.759, 19.538], [0.864, 9.648, 19.555], [7.063, 5.675, 21.42], [7.046, 1.781, 21.412], [7.088, 9.643, 21.456], [2.918, 5.684, 21.422], [2.894, 1.769, 21.423], [2.964, 9.649, 21.516], [5.021, 7.703, 21.473], [4.985, 3.734, 21.409], [4.995, 11.577, 21.459], [0.849, 7.681, 21.436], [0.844, 3.724, 21.394], [0.842, 11.594, 21.445]]}}, {"contact_face": "(100)", "contact_strains_percent": [7.0, 0.4], "area_angstrom2": 98.1, "formula": "Al20As47In21Nb18Zn62", "electron_barrier_eV": 0.69, "hole_barrier_eV": 0.67, "interface_energy_J_per_m2": 0.91, "rough_electron_barriers_at_the_semiconductors_upper_and_lower_faces_from_the_field_in_its_middle_eV": [0.82, 0.56], "k_mesh": [4, 2, 1], "largest_force_eV_per_angstrom": 0.105, "relaxation_settled": true, "thickest_mixed_layer_angstrom": 0.2, "contact_atoms": 80, "contact_atoms_over_3.6_angstrom_from_the_semiconductors": 42, "structure_from_the_learned_potential": {"lattice_angstrom": [[0.0, 5.901, 0.0], [-16.622, 0.0, 0.0], [-7.084, -0.161, 35.253]], "species": ["Nb", "Zn", "Zn", "Nb", "Zn", "Zn", "Nb", "Zn", "Zn", "Nb", "Nb", "Nb", "Zn", "Zn", "Zn", "Zn", "Zn", "Zn", "As", "As", "Zn", "Zn", "Zn", "Zn", "As", "As", "As", "As", "As", "As", "In", "In", "In", "In", "Al", "Al", "Al", "Al", "As", "As", "As", "As", "As", "As", "As", "As", "In", "In", "In", "In", "Al", "As", "Al", "As", "Al", "As", "Al", "As", "As", "As", "As", "As", "In", "In", "In", "In", "Al", "As", "Al", "As", "Al", "As", "Al", "As", "As", "As", "As", "As", "In", "In", "In", "In", "Al", "As", "Al", "As", "Al", "As", "Al", "As", "As", "As", "As", "As", "In", "In", "In", "In", "Al", "Al", "Al", "Al", "As", "As", "As", "As", "As", "As", "In", "Zn", "Zn", "Zn", "Zn", "As", "Zn", "Zn", "Zn", "Zn", "Zn", "Zn", "Nb", "Zn", "Zn", "Nb", "Nb", "Zn", "Zn", "Zn", "Nb", "Zn", "Nb", "Nb", "Zn", "Zn", "Zn", "Zn", "Zn", "Zn", "Zn", "Zn", "Zn", "Zn", "Zn", "Zn", "Zn", "Zn", "Zn", "Zn", "Zn", "Zn", "Nb", "Nb", "Nb", "Nb", "Nb", "Nb", "Zn", "Zn", "Zn", "Zn", "Zn", "Zn", "Zn", "Zn", "Zn", "Zn", "Zn", "Zn"], "cartesian_positions_angstrom": [[-4.142, 3.947, -13.973], [-4.141, 0.914, -13.954], [-12.436, 4.065, -13.915], [-1.37, 0.843, -13.883], [-15.254, 0.838, -13.852], [-9.626, 0.827, -13.876], [-6.907, 0.823, -13.887], [-1.324, 3.894, -13.849], [-6.946, 3.879, -13.857], [-15.153, 3.862, -13.814], [-9.725, 3.845, -13.821], [-12.436, 1.101, -13.744], [-5.402, 2.523, -12.238], [-2.874, 2.531, -12.234], [-8.311, 2.406, -12.148], [-16.573, 2.42, -12.147], [-2.862, 5.222, -12.019], [-5.401, 5.213, -12.002], [-14.0, 2.34, -11.954], [-10.874, 2.324, -11.95], [-13.746, 5.354, -11.902], [-11.125, 5.355, -11.916], [-16.411, 5.148, -11.791], [-8.471, 5.149, -11.797], [-6.759, 1.031, -10.917], [-1.505, 1.037, -10.925], [-12.459, 4.803, -9.528], [-4.148, 4.69, -9.455], [-16.497, 4.496, -9.359], [-8.421, 4.504, -9.358], [-14.376, 2.953, -9.302], [-10.54, 2.958, -9.304], [-2.081, 3.075, -9.156], [-6.218, 3.081, -9.148], [-16.594, 5.878, -7.297], [-8.336, 5.88, -7.295], [-12.465, 5.874, -7.289], [-4.153, 5.888, -7.273], [-10.421, 1.324, -7.281], [-14.509, 1.322, -7.279], [-2.068, 1.31, -7.233], [-6.237, 1.31, -7.232], [-12.467, 4.554, -5.194], [-8.311, 4.554, -5.194], [-4.156, 4.554, -5.194], [0.0, 4.554, -5.194], [-14.545, 2.951, -5.194], [-10.389, 2.951, -5.194], [-6.233, 2.951, -5.194], [-2.078, 2.951, -5.194], [-12.467, 0.0, -3.117], [-14.545, 1.348, -3.117], [-8.311, 0.0, -3.117], [-10.389, 1.348, -3.117], [-4.156, 0.0, -3.117], [-6.233, 1.348, -3.117], [0.0, 0.0, -3.117], [-2.078, 1.348, -3.117], [-12.467, 4.554, -1.039], [-8.311, 4.554, -1.039], [-4.156, 4.554, -1.039], [0.0, 4.554, -1.039], [-14.545, 2.951, -1.039], [-10.389, 2.951, -1.039], [-6.233, 2.951, -1.039], [-2.078, 2.951, -1.039], [-12.467, 0.0, 1.039], [-14.545, 1.348, 1.039], [-8.311, 0.0, 1.039], [-10.389, 1.348, 1.039], [-4.156, 0.0, 1.039], [-6.233, 1.348, 1.039], [0.0, 0.0, 1.039], [-2.078, 1.348, 1.039], [-12.467, 4.554, 3.117], [-8.311, 4.554, 3.117], [-4.156, 4.554, 3.117], [0.0, 4.554, 3.117], [-14.545, 2.951, 3.117], [-10.389, 2.951, 3.117], [-6.233, 2.951, 3.117], [-2.078, 2.951, 3.117], [-12.467, 0.0, 5.194], [-14.545, 1.348, 5.194], [-8.311, 0.0, 5.194], [-10.389, 1.348, 5.194], [-4.156, 0.0, 5.194], [-6.233, 1.348, 5.194], [0.0, 0.0, 5.194], [-2.078, 1.348, 5.194], [-8.323, 4.52, 7.146], [-16.601, 4.503, 7.185], [-4.167, 4.493, 7.223], [-12.477, 4.526, 7.33], [-2.061, 2.926, 7.306], [-14.536, 2.892, 7.34], [-6.259, 2.9, 7.353], [-10.402, 2.904, 7.365], [-8.313, 5.919, 9.142], [-0.018, 5.857, 9.209], [-4.152, 5.868, 9.224], [-12.48, 5.857, 9.42], [-2.088, 1.338, 9.418], [-10.431, 1.339, 9.552], [-14.562, 1.335, 9.507], [-6.215, 1.367, 9.565], [-8.45, 3.954, 10.554], [-0.121, 3.878, 10.839], [-4.374, 4.983, 11.747], [-1.798, 2.078, 11.794], [-9.815, 2.213, 11.907], [-7.089, 2.216, 11.912], [-15.156, 2.081, 11.839], [-12.52, 5.115, 11.908], [-9.761, 5.331, 12.096], [-12.484, 2.214, 12.058], [-4.449, 2.158, 12.104], [-7.144, 5.244, 12.162], [-15.207, 5.234, 12.097], [-1.625, 5.287, 12.113], [-0.143, 3.618, 13.772], [-0.112, 0.772, 13.778], [-5.705, 0.758, 13.898], [-13.9, 0.706, 13.854], [-11.25, 3.775, 13.884], [-11.133, 0.848, 13.93], [-2.913, 3.668, 13.887], [-8.472, 3.733, 13.945], [-2.924, 0.755, 13.901], [-14.03, 3.609, 13.923], [-5.705, 3.713, 13.967], [-8.437, 0.863, 14.017], [-12.602, 5.179, 15.78], [-9.837, 2.309, 15.819], [-1.494, 5.16, 15.718], [-15.407, 2.186, 15.727], [-7.039, 5.218, 15.826], [-4.274, 2.257, 15.794], [-9.835, 5.202, 15.806], [-7.027, 2.271, 15.84], [-15.401, 5.155, 15.704], [-12.603, 2.246, 15.769], [-4.279, 5.186, 15.783], [-1.504, 2.222, 15.734], [-11.228, 0.776, 17.636], [-8.432, 3.729, 17.665], [-0.142, 0.748, 17.618], [-14.015, 3.694, 17.604], [-5.658, 0.78, 17.678], [-2.887, 3.733, 17.657], [-11.234, 3.713, 17.659], [-8.434, 0.788, 17.66], [-0.143, 3.696, 17.621], [-14.019, 0.751, 17.605], [-5.645, 3.729, 17.686], [-2.89, 0.774, 17.628], [-12.648, 5.197, 19.443], [-9.805, 2.241, 19.505], [-1.507, 5.253, 19.51], [-15.384, 2.21, 19.514], [-7.044, 5.167, 19.516], [-4.26, 2.254, 19.519], [-9.809, 5.203, 19.457], [-7.039, 2.23, 19.548], [-15.386, 5.137, 19.483], [-12.652, 2.219, 19.491], [-4.272, 5.272, 19.533], [-1.513, 2.239, 19.502]]}, "structure_relaxed_in_r2scan": {"lattice_angstrom": [[0.0, 5.901, 0.0], [-16.622, 0.0, 0.0], [-7.086, -0.144, 35.301]], "species": ["Nb", "Zn", "Zn", "Nb", "Zn", "Zn", "Nb", "Zn", "Zn", "Nb", "Nb", "Nb", "Zn", "Zn", "Zn", "Zn", "Zn", "Zn", "As", "As", "Zn", "Zn", "Zn", "Zn", "As", "As", "As", "As", "As", "As", "In", "In", "In", "In", "Al", "Al", "Al", "Al", "As", "As", "As", "As", "As", "As", "As", "As", "In", "In", "In", "In", "Al", "As", "Al", "As", "Al", "As", "Al", "As", "As", "As", "As", "As", "In", "In", "In", "In", "Al", "As", "Al", "As", "Al", "As", "Al", "As", "As", "As", "As", "As", "In", "In", "In", "In", "Al", "As", "Al", "As", "Al", "As", "Al", "As", "As", "As", "As", "As", "In", "In", "In", "In", "Al", "Al", "Al", "Al", "As", "As", "As", "As", "As", "As", "In", "Zn", "Zn", "Zn", "Zn", "As", "Zn", "Zn", "Zn", "Zn", "Zn", "Zn", "Nb", "Zn", "Zn", "Nb", "Nb", "Zn", "Zn", "Zn", "Nb", "Zn", "Nb", "Nb", "Zn", "Zn", "Zn", "Zn", "Zn", "Zn", "Zn", "Zn", "Zn", "Zn", "Zn", "Zn", "Zn", "Zn", "Zn", "Zn", "Zn", "Zn", "Nb", "Nb", "Nb", "Nb", "Nb", "Nb", "Zn", "Zn", "Zn", "Zn", "Zn", "Zn", "Zn", "Zn", "Zn", "Zn", "Zn", "Zn"], "cartesian_positions_angstrom": [[-4.146, 3.883, -13.955], [-4.144, 0.9, -13.95], [-12.44, 4.031, -13.987], [-1.377, 0.887, -13.906], [-15.238, 0.848, -13.929], [-9.648, 0.837, -13.957], [-6.909, 0.881, -13.921], [-1.318, 3.903, -13.827], [-6.957, 3.891, -13.856], [-15.144, 3.85, -13.792], [-9.733, 3.84, -13.815], [-12.437, 1.052, -13.76], [-5.432, 2.524, -12.174], [-2.857, 2.53, -12.171], [-8.33, 2.374, -12.111], [-16.563, 2.387, -12.102], [-2.863, 5.224, -12.024], [-5.43, 5.228, -12.042], [-14.003, 2.298, -11.925], [-10.884, 2.305, -11.936], [-13.751, 5.345, -11.901], [-11.137, 5.328, -11.924], [-16.394, 5.162, -11.777], [-8.485, 5.167, -11.808], [-6.782, 0.997, -10.858], [-1.495, 1.002, -10.868], [-12.46, 4.833, -9.525], [-4.142, 4.709, -9.444], [-16.491, 4.469, -9.341], [-8.426, 4.48, -9.355], [-14.35, 2.957, -9.308], [-10.561, 2.962, -9.317], [-2.087, 3.08, -9.161], [-6.206, 3.091, -9.164], [-16.591, 5.875, -7.303], [-8.334, 5.878, -7.306], [-12.462, 5.894, -7.284], [-4.151, 5.89, -7.272], [-10.411, 1.336, -7.284], [-14.514, 1.332, -7.279], [-2.065, 1.316, -7.234], [-6.237, 1.321, -7.238], [-12.467, 4.554, -5.194], [-8.311, 4.554, -5.194], [-4.156, 4.554, -5.194], [0.0, 4.554, -5.194], [-14.545, 2.951, -5.194], [-10.389, 2.951, -5.194], [-6.233, 2.951, -5.194], [-2.078, 2.951, -5.194], [-12.467, 0.0, -3.117], [-14.545, 1.348, -3.117], [-8.311, 0.0, -3.117], [-10.389, 1.348, -3.117], [-4.156, 0.0, -3.117], [-6.233, 1.348, -3.117], [0.0, 0.0, -3.117], [-2.078, 1.348, -3.117], [-12.467, 4.554, -1.039], [-8.311, 4.554, -1.039], [-4.156, 4.554, -1.039], [0.0, 4.554, -1.039], [-14.545, 2.951, -1.039], [-10.389, 2.951, -1.039], [-6.233, 2.951, -1.039], [-2.078, 2.951, -1.039], [-12.467, 0.0, 1.039], [-14.545, 1.348, 1.039], [-8.311, 0.0, 1.039], [-10.389, 1.348, 1.039], [-4.156, 0.0, 1.039], [-6.233, 1.348, 1.039], [0.0, 0.0, 1.039], [-2.078, 1.348, 1.039], [-12.467, 4.554, 3.117], [-8.311, 4.554, 3.117], [-4.156, 4.554, 3.117], [0.0, 4.554, 3.117], [-14.545, 2.951, 3.117], [-10.389, 2.951, 3.117], [-6.233, 2.951, 3.117], [-2.078, 2.951, 3.117], [-12.467, 0.0, 5.194], [-14.545, 1.348, 5.194], [-8.311, 0.0, 5.194], [-10.389, 1.348, 5.194], [-4.156, 0.0, 5.194], [-6.233, 1.348, 5.194], [0.0, 0.0, 5.194], [-2.078, 1.348, 5.194], [-8.325, 4.482, 7.123], [-16.596, 4.484, 7.172], [-4.161, 4.485, 7.208], [-12.48, 4.523, 7.32], [-2.06, 2.916, 7.308], [-14.529, 2.883, 7.335], [-6.245, 2.886, 7.369], [-10.412, 2.895, 7.365], [-8.313, 5.872, 9.121], [-0.016, 5.826, 9.194], [-4.13, 5.835, 9.236], [-12.485, 5.851, 9.417], [-2.057, 1.313, 9.389], [-10.422, 1.304, 9.52], [-14.573, 1.312, 9.483], [-6.225, 1.319, 9.55], [-8.435, 3.922, 10.569], [-0.13, 3.839, 10.83], [-4.359, 4.995, 11.74], [-1.82, 2.057, 11.773], [-9.812, 2.193, 11.877], [-7.056, 2.21, 11.886], [-15.114, 2.111, 11.808], [-12.542, 5.123, 11.89], [-9.743, 5.37, 12.102], [-12.456, 2.223, 12.048], [-4.438, 2.201, 12.174], [-7.161, 5.301, 12.142], [-15.19, 5.239, 12.056], [-1.625, 5.3, 12.09], [-0.136, 3.649, 13.783], [-0.101, 0.789, 13.769], [-5.699, 0.773, 13.912], [-13.901, 0.733, 13.836], [-11.252, 3.796, 13.86], [-11.14, 0.86, 13.994], [-2.912, 3.695, 13.914], [-8.475, 3.739, 13.97], [-2.906, 0.768, 13.904], [-14.024, 3.631, 13.956], [-5.715, 3.759, 13.963], [-8.433, 0.896, 14.015], [-12.609, 5.183, 15.778], [-9.846, 2.326, 15.824], [-1.495, 5.17, 15.732], [-15.398, 2.191, 15.724], [-7.05, 5.248, 15.833], [-4.274, 2.285, 15.788], [-9.839, 5.209, 15.811], [-7.035, 2.282, 15.844], [-15.394, 5.193, 15.71], [-12.606, 2.277, 15.771], [-4.285, 5.202, 15.791], [-1.49, 2.236, 15.738], [-11.224, 0.78, 17.64], [-8.436, 3.742, 17.684], [-0.135, 0.767, 17.628], [-14.011, 3.713, 17.619], [-5.665, 0.794, 17.692], [-2.89, 3.733, 17.676], [-11.229, 3.741, 17.684], [-8.432, 0.787, 17.695], [-0.139, 3.711, 17.62], [-14.012, 0.762, 17.635], [-5.661, 3.747, 17.69], [-2.888, 0.788, 17.632], [-12.644, 5.202, 19.509], [-9.82, 2.246, 19.522], [-1.513, 5.246, 19.527], [-15.388, 2.251, 19.536], [-7.057, 5.158, 19.582], [-4.274, 2.242, 19.551], [-9.817, 5.207, 19.53], [-7.047, 2.274, 19.581], [-15.379, 5.143, 19.534], [-12.642, 2.232, 19.498], [-4.28, 5.269, 19.557], [-1.52, 2.238, 19.534]]}}, {"contact_face": "(210)", "contact_strains_percent": [0.8, -4.7], "area_angstrom2": 98.1, "formula": "Al24As52In27Nb21Zn68", "electron_barrier_eV": 0.61, "hole_barrier_eV": 0.75, "interface_energy_J_per_m2": 1.11, "k_mesh": [4, 2, 1], "largest_force_eV_per_angstrom": 0.108, "relaxation_settled": true, "thickest_mixed_layer_angstrom": 1.6, "contact_atoms": 89, "contact_atoms_over_3.6_angstrom_from_the_semiconductors": 54, "structure_from_the_learned_potential": {"lattice_angstrom": [[8.311, 0.0, 0.0], [0.0, 11.803, 0.0], [0.926, 0.282, 40.087]], "species": ["Nb", "Nb", "Zn", "Zn", "Nb", "Zn", "Zn", "Zn", "Zn", "Zn", "Zn", "Zn", "Zn", "Zn", "Nb", "Zn", "Nb", "Nb", "As", "Zn", "Zn", "Zn", "In", "Zn", "Zn", "As", "In", "In", "Zn", "As", "As", "As", "As", "Al", "Al", "As", "Al", "As", "Al", "As", "In", "As", "In", "As", "As", "In", "In", "Al", "Al", "Al", "Al", "As", "As", "As", "As", "As", "As", "As", "As", "In", "In", "In", "In", "Al", "As", "Al", "As", "Al", "As", "Al", "As", "As", "As", "As", "As", "In", "In", "In", "In", "Al", "As", "Al", "As", "Al", "As", "Al", "As", "As", "As", "As", "As", "In", "In", "In", "In", "Al", "As", "Al", "As", "Al", "As", "Al", "As", "As", "As", "As", "As", "In", "In", "In", "In", "Al", "Al", "Al", "As", "Al", "As", "As", "As", "In", "As", "As", "In", "In", "As", "In", "Zn", "As", "Zn", "Zn", "Zn", "Zn", "Nb", "Zn", "Nb", "Nb", "Zn", "Zn", "Zn", "Zn", "Zn", "Zn", "Zn", "Zn", "Zn", "Zn", "Nb", "Zn", "Nb", "Nb", "Zn", "Zn", "Zn", "Zn", "Zn", "Zn", "Zn", "Zn", "Zn", "Nb", "Nb", "Nb", "Zn", "Zn", "Zn", "Zn", "Zn", "Zn", "Zn", "Zn", "Zn", "Nb", "Nb", "Nb", "Zn", "Zn", "Zn", "Zn", "Zn", "Zn", "Zn", "Zn", "Zn", "Nb", "Nb", "Nb", "Zn", "Zn", "Zn", "Zn", "Zn", "Zn"], "cartesian_positions_angstrom": [[3.117, 6.603, -17.471], [3.066, 10.498, -17.456], [7.272, 0.668, -17.392], [7.222, 4.612, -17.396], [3.099, 2.581, -17.409], [7.252, 8.507, -17.371], [1.522, 4.601, -16.71], [1.48, 8.489, -16.621], [1.399, 0.692, -16.549], [5.617, 10.516, -16.519], [5.648, 6.608, -16.488], [5.613, 2.667, -16.432], [4.036, 4.614, -15.877], [4.01, 0.656, -15.677], [8.266, 6.491, -15.679], [4.066, 8.468, -15.592], [8.177, 10.398, -15.588], [8.178, 2.795, -15.599], [2.373, 10.555, -14.921], [6.427, 0.711, -14.913], [2.574, 6.266, -14.751], [6.305, 4.877, -14.714], [2.512, 2.674, -14.329], [6.308, 7.716, -14.188], [0.522, 0.778, -13.895], [0.304, 4.716, -13.693], [4.983, 10.22, -13.582], [0.892, 8.272, -13.632], [6.575, 2.728, -13.358], [4.262, 4.437, -13.31], [7.704, 10.434, -13.0], [2.149, 1.289, -11.696], [6.258, 7.237, -11.652], [4.256, 11.773, -11.415], [8.299, 5.81, -11.389], [2.03, 7.278, -11.447], [4.165, 5.956, -11.389], [6.258, 1.465, -11.339], [0.012, 11.891, -11.13], [4.199, 10.435, -9.348], [2.086, 2.893, -9.5], [4.094, 4.598, -9.334], [6.25, 8.786, -9.472], [0.016, 4.51, -9.324], [-0.002, 10.418, -9.216], [2.095, 8.873, -9.355], [6.18, 3.037, -9.27], [4.16, 11.794, -7.267], [0.011, 5.907, -7.267], [4.146, 5.916, -7.248], [0.004, 11.833, -7.219], [2.09, 1.362, -7.334], [6.238, 7.246, -7.316], [2.081, 7.263, -7.281], [6.224, 1.354, -7.266], [8.311, 10.455, -5.194], [8.311, 4.554, -5.194], [4.156, 10.455, -5.194], [4.156, 4.554, -5.194], [6.233, 8.852, -5.194], [6.233, 2.951, -5.194], [2.078, 8.852, -5.194], [2.078, 2.951, -5.194], [8.311, 0.0, -3.117], [6.233, 7.249, -3.117], [8.311, 5.901, -3.117], [6.233, 1.348, -3.117], [4.156, 0.0, -3.117], [2.078, 7.249, -3.117], [4.156, 5.901, -3.117], [2.078, 1.348, -3.117], [8.311, 10.455, -1.039], [8.311, 4.554, -1.039], [4.156, 10.455, -1.039], [4.156, 4.554, -1.039], [6.233, 8.852, -1.039], [6.233, 2.951, -1.039], [2.078, 8.852, -1.039], [2.078, 2.951, -1.039], [8.311, 0.0, 1.039], [6.233, 7.249, 1.039], [8.311, 5.901, 1.039], [6.233, 1.348, 1.039], [4.156, 0.0, 1.039], [2.078, 7.249, 1.039], [4.156, 5.901, 1.039], [2.078, 1.348, 1.039], [8.311, 10.455, 3.117], [8.311, 4.554, 3.117], [4.156, 10.455, 3.117], [4.156, 4.554, 3.117], [6.233, 8.852, 3.117], [6.233, 2.951, 3.117], [2.078, 8.852, 3.117], [2.078, 2.951, 3.117], [8.311, 0.0, 5.194], [6.233, 7.249, 5.194], [8.311, 5.901, 5.194], [6.233, 1.348, 5.194], [4.156, 0.0, 5.194], [2.078, 7.249, 5.194], [4.156, 5.901, 5.194], [2.078, 1.348, 5.194], [8.249, 10.4, 7.174], [4.192, 10.38, 7.186], [0.039, 4.574, 7.285], [4.154, 4.575, 7.349], [2.061, 8.874, 7.255], [6.253, 2.988, 7.268], [6.219, 8.75, 7.321], [2.09, 2.923, 7.342], [4.2, 11.768, 9.17], [8.142, 11.614, 9.28], [8.283, 5.991, 9.303], [1.994, 1.069, 9.328], [4.093, 5.939, 9.43], [6.206, 1.437, 9.384], [2.059, 7.399, 9.426], [6.231, 7.33, 9.575], [7.405, 9.628, 11.064], [4.712, 10.643, 11.328], [8.092, 4.726, 11.425], [5.943, 3.046, 11.56], [2.868, 8.508, 11.739], [3.806, 4.971, 11.798], [2.651, 1.318, 11.833], [6.09, 6.242, 12.16], [1.165, 10.88, 12.943], [1.146, 6.59, 12.996], [5.555, 8.705, 12.968], [1.031, 3.177, 13.024], [5.466, 0.816, 13.025], [3.801, 3.056, 13.7], [8.001, 8.742, 13.729], [3.663, 10.74, 13.766], [3.804, 6.718, 13.776], [7.953, 0.985, 13.83], [7.82, 4.925, 14.058], [6.341, 2.885, 14.615], [6.33, 10.767, 14.65], [6.33, 6.851, 14.704], [2.188, 8.718, 14.767], [2.188, 1.036, 14.789], [2.136, 4.871, 14.801], [4.702, 8.818, 15.527], [4.683, 0.934, 15.531], [0.577, 10.767, 15.563], [4.75, 4.858, 15.546], [0.531, 6.868, 15.672], [0.506, 2.917, 15.681], [3.06, 10.776, 16.478], [3.067, 2.93, 16.458], [3.069, 6.822, 16.481], [7.19, 8.841, 16.423], [7.196, 0.907, 16.443], [7.204, 4.886, 16.58], [1.399, 8.824, 17.39], [1.403, 0.933, 17.382], [1.419, 4.876, 17.395], [5.556, 10.776, 17.362], [5.575, 2.881, 17.332], [5.567, 6.868, 17.349], [8.074, 10.782, 18.237], [8.068, 2.897, 18.292], [8.069, 6.859, 18.283], [3.923, 8.816, 18.224], [3.924, 0.943, 18.224], [3.946, 4.868, 18.224], [6.443, 8.817, 19.127], [6.443, 0.941, 19.13], [6.433, 4.87, 19.14], [2.283, 10.784, 19.133], [2.285, 2.903, 19.12], [2.289, 6.844, 19.114], [4.808, 10.786, 19.999], [4.806, 2.891, 20.005], [4.809, 6.853, 19.986], [0.644, 8.812, 20.029], [0.643, 0.946, 20.034], [0.64, 4.873, 20.023], [3.173, 8.814, 20.849], [3.157, 0.949, 20.88], [3.188, 4.862, 20.846], [7.316, 10.777, 20.904], [7.31, 2.9, 20.929], [7.304, 6.858, 20.913], [1.498, 10.78, 21.777], [1.509, 2.921, 21.782], [1.518, 6.827, 21.728], [5.691, 8.839, 21.819], [5.683, 0.929, 21.807], [5.669, 4.87, 21.731]]}, "structure_relaxed_in_r2scan": {"lattice_angstrom": [[8.311, 0.0, 0.0], [0.0, 11.803, 0.0], [0.881, 0.283, 40.099]], "species": ["Nb", "Nb", "Zn", "Zn", "Nb", "Zn", "Zn", "Zn", "Zn", "Zn", "Zn", "Zn", "Zn", "Zn", "Nb", "Zn", "Nb", "Nb", "As", "Zn", "Zn", "Zn", "In", "Zn", "Zn", "As", "In", "In", "Zn", "As", "As", "As", "As", "Al", "Al", "As", "Al", "As", "Al", "As", "In", "As", "In", "As", "As", "In", "In", "Al", "Al", "Al", "Al", "As", "As", "As", "As", "As", "As", "As", "As", "In", "In", "In", "In", "Al", "As", "Al", "As", "Al", "As", "Al", "As", "As", "As", "As", "As", "In", "In", "In", "In", "Al", "As", "Al", "As", "Al", "As", "Al", "As", "As", "As", "As", "As", "In", "In", "In", "In", "Al", "As", "Al", "As", "Al", "As", "Al", "As", "As", "As", "As", "As", "In", "In", "In", "In", "Al", "Al", "Al", "As", "Al", "As", "As", "As", "In", "As", "As", "In", "In", "As", "In", "Zn", "As", "Zn", "Zn", "Zn", "Zn", "Nb", "Zn", "Nb", "Nb", "Zn", "Zn", "Zn", "Zn", "Zn", "Zn", "Zn", "Zn", "Zn", "Zn", "Nb", "Zn", "Nb", "Nb", "Zn", "Zn", "Zn", "Zn", "Zn", "Zn", "Zn", "Zn", "Zn", "Nb", "Nb", "Nb", "Zn", "Zn", "Zn", "Zn", "Zn", "Zn", "Zn", "Zn", "Zn", "Nb", "Nb", "Nb", "Zn", "Zn", "Zn", "Zn", "Zn", "Zn", "Zn", "Zn", "Zn", "Nb", "Nb", "Nb", "Zn", "Zn", "Zn", "Zn", "Zn", "Zn"], "cartesian_positions_angstrom": [[3.12, 6.622, -17.469], [3.07, 10.476, -17.464], [7.275, 0.676, -17.413], [7.233, 4.597, -17.417], [3.094, 2.576, -17.404], [7.244, 8.516, -17.376], [1.505, 4.6, -16.722], [1.435, 8.496, -16.654], [1.382, 0.67, -16.584], [5.612, 10.542, -16.537], [5.647, 6.598, -16.495], [5.616, 2.676, -16.438], [4.008, 4.622, -15.867], [4.003, 0.636, -15.689], [8.252, 6.485, -15.665], [4.069, 8.498, -15.631], [8.155, 10.395, -15.554], [8.196, 2.769, -15.594], [2.4, 10.547, -14.941], [6.432, 0.718, -14.951], [2.605, 6.349, -14.793], [6.308, 4.83, -14.737], [2.555, 2.634, -14.343], [6.294, 7.694, -14.186], [0.51, 0.802, -13.864], [0.299, 4.716, -13.702], [5.009, 10.215, -13.591], [0.909, 8.262, -13.631], [6.583, 2.696, -13.352], [4.276, 4.41, -13.311], [7.738, 10.422, -12.979], [2.14, 1.293, -11.669], [6.25, 7.257, -11.648], [4.263, 11.778, -11.423], [8.293, 5.816, -11.402], [2.017, 7.286, -11.435], [4.153, 5.963, -11.422], [6.258, 1.457, -11.324], [0.007, 11.894, -11.105], [4.194, 10.441, -9.345], [2.092, 2.898, -9.501], [4.088, 4.612, -9.344], [6.236, 8.791, -9.476], [0.022, 4.516, -9.326], [-0.015, 10.413, -9.19], [2.09, 8.888, -9.351], [6.179, 3.05, -9.284], [4.159, 11.8, -7.27], [0.014, 5.908, -7.272], [4.145, 5.917, -7.255], [0.001, 11.84, -7.214], [2.09, 1.373, -7.325], [6.238, 7.254, -7.316], [2.081, 7.27, -7.277], [6.222, 1.368, -7.266], [8.311, 10.455, -5.194], [8.311, 4.554, -5.194], [4.156, 10.455, -5.194], [4.156, 4.554, -5.194], [6.233, 8.852, -5.194], [6.233, 2.951, -5.194], [2.078, 8.852, -5.194], [2.078, 2.951, -5.194], [8.311, 0.0, -3.117], [6.233, 7.249, -3.117], [8.311, 5.901, -3.117], [6.233, 1.348, -3.117], [4.156, 0.0, -3.117], [2.078, 7.249, -3.117], [4.156, 5.901, -3.117], [2.078, 1.348, -3.117], [8.311, 10.455, -1.039], [8.311, 4.554, -1.039], [4.156, 10.455, -1.039], [4.156, 4.554, -1.039], [6.233, 8.852, -1.039], [6.233, 2.951, -1.039], [2.078, 8.852, -1.039], [2.078, 2.951, -1.039], [8.311, 0.0, 1.039], [6.233, 7.249, 1.039], [8.311, 5.901, 1.039], [6.233, 1.348, 1.039], [4.156, 0.0, 1.039], [2.078, 7.249, 1.039], [4.156, 5.901, 1.039], [2.078, 1.348, 1.039], [8.311, 10.455, 3.117], [8.311, 4.554, 3.117], [4.156, 10.455, 3.117], [4.156, 4.554, 3.117], [6.233, 8.852, 3.117], [6.233, 2.951, 3.117], [2.078, 8.852, 3.117], [2.078, 2.951, 3.117], [8.311, 0.0, 5.194], [6.233, 7.249, 5.194], [8.311, 5.901, 5.194], [6.233, 1.348, 5.194], [4.156, 0.0, 5.194], [2.078, 7.249, 5.194], [4.156, 5.901, 5.194], [2.078, 1.348, 5.194], [8.251, 10.399, 7.171], [4.191, 10.37, 7.166], [0.042, 4.575, 7.29], [4.15, 4.575, 7.349], [2.059, 8.874, 7.259], [6.254, 2.988, 7.278], [6.226, 8.753, 7.308], [2.091, 2.916, 7.359], [4.194, 11.756, 9.154], [8.142, 11.6, 9.304], [8.277, 5.99, 9.33], [1.995, 1.066, 9.322], [4.093, 5.939, 9.46], [6.201, 1.412, 9.365], [2.06, 7.395, 9.419], [6.239, 7.35, 9.532], [7.368, 9.609, 11.04], [4.686, 10.599, 11.3], [8.006, 4.699, 11.43], [5.873, 3.02, 11.542], [2.899, 8.507, 11.714], [3.662, 4.977, 11.848], [2.683, 1.305, 11.828], [6.04, 6.185, 12.234], [1.201, 10.853, 12.963], [1.176, 6.691, 13.034], [5.584, 8.713, 12.989], [1.059, 3.164, 12.997], [5.512, 0.824, 13.065], [3.804, 3.011, 13.724], [8.021, 8.797, 13.75], [3.719, 10.759, 13.784], [3.831, 6.755, 13.798], [7.999, 0.964, 13.841], [7.9, 4.945, 14.019], [6.378, 2.905, 14.604], [6.358, 10.78, 14.676], [6.368, 6.84, 14.718], [2.236, 8.755, 14.808], [2.231, 1.003, 14.823], [2.182, 4.877, 14.84], [4.728, 8.822, 15.546], [4.706, 0.948, 15.565], [0.587, 10.766, 15.582], [4.769, 4.859, 15.546], [0.57, 6.889, 15.664], [0.552, 2.902, 15.658], [3.074, 10.773, 16.497], [3.088, 2.929, 16.475], [3.092, 6.831, 16.497], [7.204, 8.837, 16.456], [7.213, 0.91, 16.47], [7.222, 4.886, 16.559], [1.398, 8.828, 17.407], [1.401, 0.933, 17.399], [1.423, 4.878, 17.392], [5.564, 10.778, 17.366], [5.592, 2.883, 17.342], [5.581, 6.867, 17.356], [8.074, 10.783, 18.252], [8.077, 2.906, 18.282], [8.073, 6.855, 18.286], [3.918, 8.812, 18.228], [3.919, 0.945, 18.236], [3.943, 4.87, 18.23], [6.438, 8.818, 19.135], [6.436, 0.941, 19.136], [6.431, 4.874, 19.139], [2.277, 10.781, 19.141], [2.283, 2.908, 19.13], [2.281, 6.84, 19.128], [4.798, 10.784, 20.004], [4.793, 2.898, 20.014], [4.799, 6.842, 19.992], [0.633, 8.814, 20.039], [0.63, 0.942, 20.035], [0.625, 4.872, 20.022], [3.158, 8.813, 20.847], [3.146, 0.943, 20.878], [3.158, 4.867, 20.873], [7.293, 10.781, 20.921], [7.282, 2.903, 20.922], [7.288, 6.852, 20.919], [1.464, 10.775, 21.778], [1.474, 2.917, 21.781], [1.487, 6.828, 21.738], [5.663, 8.835, 21.797], [5.641, 0.929, 21.796], [5.632, 4.874, 21.739]]}}, {"contact_face": "(110)", "contact_strains_percent": [7.0, 6.5], "area_angstrom2": 49.0, "formula": "Al12As26In14Nb10Zn36", "electron_barrier_eV": 0.62, "hole_barrier_eV": 0.74, "interface_energy_J_per_m2": 0.52, "k_mesh": [4, 4, 1], "largest_force_eV_per_angstrom": 0.085, "relaxation_settled": true, "thickest_mixed_layer_angstrom": 0.0, "contact_atoms": 46, "contact_atoms_over_3.6_angstrom_from_the_semiconductors": 30, "structure_from_the_learned_potential": {"lattice_angstrom": [[4.156, 5.901, 0.0], [-4.156, 5.901, 0.0], [-0.011, 5.887, 42.1]], "species": ["Zn", "Zn", "Zn", "Zn", "Zn", "Nb", "Zn", "Nb", "Zn", "Zn", "Zn", "Zn", "Zn", "In", "In", "As", "As", "As", "As", "Al", "Al", "As", "As", "In", "In", "Al", "Al", "As", "As", "As", "As", "In", "In", "Al", "As", "Al", "As", "As", "As", "In", "In", "Al", "As", "Al", "As", "As", "As", "In", "In", "Al", "As", "Al", "As", "As", "As", "In", "In", "Al", "Al", "As", "As", "As", "As", "In", "In", "Zn", "Zn", "Zn", "Zn", "Zn", "Zn", "Nb", "Nb", "Zn", "Zn", "Zn", "Zn", "Zn", "Nb", "Nb", "Zn", "Zn", "Zn", "Zn", "Zn", "Zn", "Nb", "Nb", "Zn", "Zn", "Zn", "Zn", "Zn", "Zn", "Nb", "Nb", "Zn", "Zn"], "cartesian_positions_angstrom": [[0.024, 3.168, -18.155], [-0.005, 9.072, -18.153], [-4.136, 6.096, -18.061], [0.002, 6.097, -18.063], [-2.068, 4.589, -16.817], [2.085, 7.584, -16.759], [2.084, 4.634, -16.708], [-2.07, 7.537, -16.662], [-0.009, 3.024, -15.633], [0.028, 8.924, -15.631], [3.867, 6.154, -15.346], [0.3, 6.156, -15.347], [-2.071, 5.749, -14.524], [2.086, 8.39, -13.839], [-2.071, 8.629, -13.835], [0.063, 10.428, -13.417], [-0.046, 4.526, -13.418], [-2.07, 7.276, -11.506], [2.085, 7.218, -11.475], [0.018, 11.788, -11.352], [-0.004, 5.886, -11.354], [0.013, 10.442, -9.309], [-0.002, 4.542, -9.309], [2.083, 8.842, -9.39], [-2.073, 8.859, -9.385], [0.0, 5.91, -7.25], [0.003, 11.811, -7.25], [2.08, 7.252, -7.293], [-2.076, 7.257, -7.296], [0.0, 10.455, -5.194], [0.0, 4.554, -5.194], [2.078, 2.951, -5.194], [2.078, 8.852, -5.194], [4.156, 5.901, -3.117], [-2.078, 7.249, -3.117], [0.0, 5.901, -3.117], [2.078, 7.249, -3.117], [0.0, 10.455, -1.039], [0.0, 4.554, -1.039], [2.078, 2.951, -1.039], [2.078, 8.852, -1.039], [4.156, 5.901, 1.039], [-2.078, 7.249, 1.039], [0.0, 5.901, 1.039], [2.078, 7.249, 1.039], [0.0, 10.455, 3.117], [0.0, 4.554, 3.117], [2.078, 2.951, 3.117], [2.078, 8.852, 3.117], [4.156, 5.901, 5.194], [-2.078, 7.249, 5.194], [0.0, 5.901, 5.194], [2.078, 7.249, 5.194], [-0.008, 4.525, 7.241], [0.005, 10.426, 7.241], [-2.081, 8.839, 7.294], [2.075, 8.826, 7.303], [-0.014, 5.873, 9.281], [0.006, 11.774, 9.282], [2.074, 7.204, 9.396], [-2.082, 7.26, 9.422], [-0.059, 4.511, 11.341], [0.053, 10.414, 11.344], [-2.08, 8.617, 11.748], [2.077, 8.372, 11.761], [-2.079, 5.742, 12.446], [0.293, 6.148, 13.269], [3.859, 6.147, 13.272], [-0.018, 3.023, 13.559], [0.013, 8.926, 13.557], [2.075, 4.631, 14.633], [-2.082, 7.532, 14.582], [2.073, 7.582, 14.678], [-2.08, 4.583, 14.739], [-0.012, 6.091, 15.983], [0.006, 11.993, 15.984], [0.014, 3.169, 16.079], [-0.016, 9.069, 16.079], [-2.081, 4.644, 17.373], [2.075, 4.65, 17.352], [-2.079, 7.586, 17.306], [2.078, 7.581, 17.373], [0.004, 6.122, 18.672], [-4.161, 6.121, 18.672], [-0.002, 3.161, 18.696], [-0.001, 9.062, 18.696], [2.075, 7.579, 20.035], [-2.081, 7.58, 19.987], [-2.078, 4.632, 20.023], [2.077, 4.632, 20.002], [0.0, 3.154, 21.33], [-0.0, 9.056, 21.329], [-4.152, 6.116, 21.352], [-0.006, 6.116, 21.352], [2.075, 4.634, 22.649], [-2.08, 4.64, 22.672], [2.079, 7.576, 22.717], [-2.078, 7.572, 22.65]]}, "structure_relaxed_in_r2scan": {"lattice_angstrom": [[4.156, 5.901, 0.0], [-4.156, 5.901, 0.0], [-0.015, 5.914, 42.154]], "species": ["Zn", "Zn", "Zn", "Zn", "Zn", "Nb", "Zn", "Nb", "Zn", "Zn", "Zn", "Zn", "Zn", "In", "In", "As", "As", "As", "As", "Al", "Al", "As", "As", "In", "In", "Al", "Al", "As", "As", "As", "As", "In", "In", "Al", "As", "Al", "As", "As", "As", "In", "In", "Al", "As", "Al", "As", "As", "As", "In", "In", "Al", "As", "Al", "As", "As", "As", "In", "In", "Al", "Al", "As", "As", "As", "As", "In", "In", "Zn", "Zn", "Zn", "Zn", "Zn", "Zn", "Nb", "Nb", "Zn", "Zn", "Zn", "Zn", "Zn", "Nb", "Nb", "Zn", "Zn", "Zn", "Zn", "Zn", "Zn", "Nb", "Nb", "Zn", "Zn", "Zn", "Zn", "Zn", "Zn", "Nb", "Nb", "Zn", "Zn"], "cartesian_positions_angstrom": [[0.027, 3.13, -18.184], [-0.011, 9.032, -18.184], [-4.14, 6.091, -18.084], [-0.0, 6.091, -18.084], [-2.07, 4.572, -16.833], [2.086, 7.581, -16.744], [2.086, 4.638, -16.762], [-2.07, 7.511, -16.647], [0.01, 3.044, -15.659], [0.006, 8.946, -15.658], [3.83, 6.136, -15.328], [0.34, 6.136, -15.329], [-2.071, 5.754, -14.54], [2.086, 8.408, -13.845], [-2.07, 8.653, -13.821], [0.068, 10.422, -13.388], [-0.053, 4.522, -13.389], [-2.072, 7.278, -11.494], [2.083, 7.224, -11.472], [0.017, 11.795, -11.349], [-0.006, 5.894, -11.349], [0.01, 10.452, -9.298], [-0.002, 4.551, -9.298], [2.082, 8.848, -9.403], [-2.074, 8.862, -9.391], [0.001, 5.915, -7.252], [0.003, 11.816, -7.252], [2.08, 7.264, -7.293], [-2.076, 7.267, -7.291], [0.0, 10.455, -5.194], [0.0, 4.554, -5.194], [2.078, 2.951, -5.194], [2.078, 8.852, -5.194], [4.156, 5.901, -3.117], [-2.078, 7.249, -3.117], [0.0, 5.901, -3.117], [2.078, 7.249, -3.117], [0.0, 10.455, -1.039], [0.0, 4.554, -1.039], [2.078, 2.951, -1.039], [2.078, 8.852, -1.039], [4.156, 5.901, 1.039], [-2.078, 7.249, 1.039], [0.0, 5.901, 1.039], [2.078, 7.249, 1.039], [0.0, 10.455, 3.117], [0.0, 4.554, 3.117], [2.078, 2.951, 3.117], [2.078, 8.852, 3.117], [4.156, 5.901, 5.194], [-2.078, 7.249, 5.194], [0.0, 5.901, 5.194], [2.078, 7.249, 5.194], [-0.008, 4.531, 7.227], [0.002, 10.432, 7.227], [-2.081, 8.839, 7.299], [2.075, 8.827, 7.31], [-0.016, 5.88, 9.27], [0.005, 11.782, 9.27], [2.072, 7.211, 9.385], [-2.083, 7.264, 9.407], [-0.068, 4.507, 11.305], [0.054, 10.409, 11.306], [-2.085, 8.642, 11.732], [2.071, 8.396, 11.758], [-2.085, 5.745, 12.451], [0.324, 6.128, 13.242], [3.818, 6.128, 13.243], [-0.004, 3.038, 13.568], [-0.01, 8.938, 13.568], [2.07, 4.63, 14.669], [-2.085, 7.503, 14.556], [2.071, 7.575, 14.653], [-2.085, 4.564, 14.741], [-0.016, 6.088, 15.993], [0.001, 11.989, 15.993], [0.012, 3.127, 16.092], [-0.026, 9.029, 16.092], [-2.085, 4.624, 17.374], [2.07, 4.622, 17.369], [-2.084, 7.573, 17.308], [2.071, 7.566, 17.361], [-0.004, 6.119, 18.686], [-4.166, 6.119, 18.685], [-0.008, 3.136, 18.706], [-0.006, 9.038, 18.706], [2.07, 7.578, 20.045], [-2.085, 7.577, 20.013], [-2.085, 4.628, 20.03], [2.071, 4.627, 20.026], [-0.006, 3.141, 21.352], [-0.008, 9.042, 21.352], [-4.159, 6.122, 21.371], [-0.011, 6.122, 21.371], [2.071, 4.633, 22.685], [-2.085, 4.632, 22.689], [2.071, 7.583, 22.751], [-2.084, 7.576, 22.698]]}}], "notes_on_the_results": {"notes": ["in cell 2 the two interfaces together are rich in the semiconductor's anions, as the search could choose among a face's endings and add atoms; a real contact with fewer to draw on could have another barrier", "in 2 of its 4 cells the two crystals have mixed, so the interface isn't abrupt: the barrier there is that of the mixed layer found, and not of the contact's own crystal and face, and the interface energy includes the heat of that reaction, as far as this thin cell and short search let it go", "the search could add or remove atoms at the chemical potentials given, as if from a reservoir, and the interface energy includes what that gained; had the two crystals been their only source, with pure elements left over or the alloy's proportions shifted, the same cells would give 1.05 J/m², or less if those elements reacted in turn"]}, "run_times": ["structure search with the learned potential PET-MAD, 5 runs (98 to 192 atoms): 484 to 1,064 s each on 16 vCPUs (AMD EPYC).", "r²SCAN relaxation in our DFT code, 2 runs (189 to 192 atoms): 138 to 175 s each on 60 vCPUs (AMD EPYC).", "r²SCAN single point in our DFT code (189 atoms): 778 s on 60 vCPUs (AMD EPYC).", "r²SCAN relaxation in our DFT code, 2 runs (98 to 168 atoms): 114 to 176 s each on 16 vCPUs (AMD EPYC, Intel Xeon).", "r²SCAN single point in our DFT code, 2 runs (168 to 192 atoms): 79 to 123 s each on 60 vCPUs (AMD EPYC, Intel Xeon).", "r²SCAN single point in our DFT code (98 atoms): 236 s on 16 vCPUs (Intel Xeon)."]}